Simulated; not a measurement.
{"fragment": "SiCl4", "formula": "SiCl4", "covered_by": "Cl*, 6 in the cell, or 5.7 a nm²", "face": "δ-Ni₂Si(100)", "about": "Part of a network of reactions for the thermal atomic layer deposition of Ni2Si on itself. The slab was cut from the crystal at rev-vdW-DF2's lattice (a = 5.016, b = 3.715, c = 7.040 Å), and is 6.9 Å thick, with its lowest 44% of atoms held and Ni outermost. In rev-vdW-DF2 it had the lowest surface energy, by only 1 to 3%, of 57 endings of 9 low-index faces that aren't polar, each in its smallest cell, at chemical potentials midway between those of the film's equilibria with its two neighbouring solids. In rev-vdW-DF2's tests of this slab with Cl, CO and an adatom, a finer k-mesh than the energies' moved an energy of adsorption by up to 0.007 eV (0.5%), a wider cell (where the site was the same) by 0.009 eV (0.7%), and more held layers by 0.07 eV (5.0%), where the percentages are of those energies' mean size. The film is taken to be this form of the crystal, though it may grow in another, or be amorphous.", "method": "Plane-wave PAW DFT in our DFT code. rev-vdW-DF2 made the structures and vibrations, from starts that learned potentials proposed, and r²SCAN+rVV10, optB88-vdW and RPBE are single points on those structures. optB88-vdW is close kin to rev-vdW-DF2, so their agreement shows little. RPBE has no dispersion, so it binds large fragments too weakly, to the slab and to each other. A star marks what is adsorbed. Energies are electronic, with no zero-point energy unless they say so. PET-MAD ran with D3 dispersion. The slab is Ni48Si24, with its lowest 32 atoms held, in a cell of 1.05 nm² by 25 Å, with a dipole correction. Its k-mesh is 2×2 shifted for structures and 3×3 for energies, which are extrapolated from a Gaussian smearing of 0.2 eV. Each energy had a search for lower electronic states. rev-vdW-DF2's also tested for a magnet, and the other methods have spin only where it found one. In a bond or a structure the slab's atoms are marked (s) and the layer's (l), and z is from the slab's highest atom under the layer alone. Atoms count as bonded within 1.22 times the sum of their covalent radii plus 0.1 Å, and hollows of different stacking aren't told apart. Wavenumbers are with the slab held still, so by the reduced mass the stretch of a bond to one of its atoms is too low, by up to about half where that atom is much the lighter. The layer is held still too, so the stretch of a heavy atom's bond to one of its light atoms can be several times too low. The layer's copies are spectators, and whatever the equation names is added to them. Every structure has that same count, which stay whole on the slab but are arranged anew, and its energy is taken against the layer alone, as its own search arranged it, which needn't be the lowest way. What is added can squeeze the spectators into the rest of a small cell, which can cost more than on a wide face at this coverage. Only a metal atom that is added, bare or in a complex, may bond to spectators, and not if one of its ligands is their like. Any other bond to one counts as another species, and so as another step. Whether such a layer would form, or last at a process's temperature, isn't tested here.", "the_layer_alone_in_rev-vdW-DF2": {"copies_by_their_bonds": {"Cl to 2 Ni": 4, "Cl to 1 Ni and 1 Si": 2}}, "known_errors": ["Against 9 binding energies of H, O and small molecules on Ru, Rh and Ir, derived from measurements, the mean absolute error was 0.33 eV (29% of the mean size) in rev-vdW-DF2, 0.49 (43%) in r²SCAN+rVV10, 0.33 (29%) in optB88-vdW and 0.29 (25%) in RPBE. In rev-vdW-DF2, all of them were too strong. RPBE's error is mostly that of NH₃ and two alkanes, which it binds too weakly or not at all. In rev-vdW-DF2, 7 differences between them of over 0.2 eV (0.61 on average) were 25% off, and 100% had the right sign. So rev-vdW-DF2 missed our pass mark (0.2 eV and 25%, with differences under 50% off and 85% right in sign). Trends between faces are barely tested. No measured case had a halogen, a precursor or a large ligand, or was on Mo or a compound.", "That check is of clean faces. Among spectators only two values were checked, water's binding among O on Ru and CO's barrier to burning among O on Rh (with 0.44 of a layer, against the measured 0.5), and the mean absolute error was 0.18 eV (20% of the mean size) in rev-vdW-DF2, 0.33 (37%) in r²SCAN+rVV10, 0.18 (21%) in optB88-vdW and 0.27 (30%) in RPBE. These are too few for a pass.", "A lower arrangement may exist. A fragment that is no step's reactant has seldom had such a start.", "Of 161 random states and tops on covered faces, a search twice as long from another seed found one lower by over 0.1 eV for 29 (18%), by 1.12 eV at most, and only a higher one for 25. It found one for 1 of the 2 that had none.", "In 14 random cases with no spin in the narrower cells, VASP's r²SCAN+rVV10 gave the saddles' heights over their two ends within 0.008 eV of this program's on average (1.0% of their mean size), and 0.04 eV at worst."], "search": "The learned potential PET-MAD relaxed 56 starts, and then 32 changes to the lowest. The starts brought the free molecule down onto the layer or into a hole in it, or took its poses from the clean face, so a lower form may lie behind a barrier. Another learned potential relaxed the lowest again. DFT relaxed 6 of the proposed structures.", "reaction": "SiCl4(g) → SiCl4*", "its_energy_eV": {"covered": {"rev-vdW-DF2": -0.68, "r²SCAN+rVV10": -0.85, "optB88-vdW": -0.82, "RPBE": 0.3, "range": "1.15 eV, 174% of their mean size (0.17 eV without RPBE)", "signs": "differ, but only by RPBE's"}, "clean": {"rev-vdW-DF2": -0.95, "r²SCAN+rVV10": -1.14, "optB88-vdW": -0.99, "RPBE": 0.09}}, "rise_from_the_clean_face_eV": {"rev-vdW-DF2": 0.27, "r²SCAN+rVV10": 0.3, "optB88-vdW": 0.17, "RPBE": 0.22, "range": "0.13 eV, 54% of their mean size (0.13 eV without RPBE)", "signs": "agree"}, "in_rev-vdW-DF2": {"bonded": "Cl to 1 Ni", "bonded_on_the_clean_face": "Cl to 1 Ni (×2)", "bonds_to_the_slab_Å": {"Cl3–Ni(s)": [2.31]}, "own_bonds_Å": {"Cl1–Si2": 2.03, "Si2–Cl3": 2.1, "Si2–Cl4": 2.02, "Si2–Cl5": 2.03}, "bader_charge_e": 0.04, "bader_charges_e": {"Cl1": -0.7, "Si2": 2.84, "Cl3": -0.69, "Cl4": -0.71, "Cl5": -0.7}, "work_function_eV": {"the_layer_alone": 5.86, "with_it": 5.23}, "wavenumbers_cm-1": "10 20 33 34 48 90 131 160 195 213 227 384 522 601 612", "to_the_nearest_spectators_Å": ["Cl4–Cl(l) 3.20", "Cl3–Cl(l) 3.88", "Cl4–Cl(l) 3.89"], "structure_Å": "Cl1 0.00 0.00 4.63; Si2 -0.98 1.45 3.61; Cl3 -2.03 0.52 2.05; Cl4 0.31 2.78 2.80; Cl5 -2.35 2.37 4.78; Ni(s) -1.51 1.01 -0.15; Cl(l) 2.20 4.95 1.40; Cl(l) -5.39 2.36 1.42; Cl(l) 2.44 -0.22 1.52"}, "run_times": ["a search for a fragment's layers with the learned potential PET-MAD (86 atoms): 2,637 s on 16 vCPUs (AMD EPYC).", "anneals by molecular dynamics, and relaxations with a learned potential, and not DFT (78 atoms): 63 s on one shared H100.", "relaxations with a learned potential, and not DFT, 2 runs (78 to 83 atoms): 1 s each on one shared H100.", "rev-vdW-DF2 relaxation of a slab in our DFT code, 11 runs (78 to 83 atoms): 54 to 202 s each on 16 vCPUs (AMD EPYC, Intel Xeon).", "rev-vdW-DF2 single point on a slab in our DFT code, with a search for lower electronic states, 4 runs (78 to 83 atoms): 24 to 285 s each on 16 vCPUs (AMD EPYC).", "a search for a fragment's poses with the learned potential PET-MAD (77 atoms): 363 s on 16 vCPUs (AMD EPYC).", "a search for a fragment's poses among spectators with the learned potential PET-MAD (83 atoms): 278 s on 16 vCPUs (AMD EPYC).", "r²SCAN+rVV10 single point on a slab in our DFT code, with a search for lower electronic states, 2 runs (78 to 83 atoms): 133 to 760 s each on 16 vCPUs (AMD EPYC, Intel Xeon).", "optB88-vdW single point on a slab in our DFT code, with a search for lower electronic states, 2 runs (78 to 83 atoms): 68 to 101 s each on 16 vCPUs (AMD EPYC).", "RPBE single point on a slab in our DFT code, with a search for lower electronic states, 2 runs (78 to 83 atoms): 35 to 40 s each on 16 vCPUs (AMD EPYC).", "rev-vdW-DF2 force constants of an adsorbate by finite differences in our DFT code (83 atoms): 417 s on 16 vCPUs (AMD EPYC)."]}